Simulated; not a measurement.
{"fragment": "H", "formula": "H", "covered_by": "Al*, 24 in the cell, or 17.2 a nm²", "face": "Al₃Ta(110)", "about": "Part of a network of reactions for the thermal atomic layer deposition of Al3Ta on itself. The slab was cut from the crystal at rev-vdW-DF2's lattice (a = 3.846, c = 8.550 Å), and is 8.1 Å thick, with its lowest 57% of atoms held and Al outermost. In rev-vdW-DF2 it had the lowest surface energy of 23 endings of 9 low-index faces that aren't polar, each in its smallest cell, at chemical potentials midway between those of the film's equilibria with its two neighbouring solids. In rev-vdW-DF2's tests of this slab with Cl, CO and an adatom, a finer k-mesh than the energies' moved an energy of adsorption by up to 0.01 eV (0.7%), a wider cell (where the site was the same) by 0.01 eV (0.6%), and more held layers by 0.04 eV (2.3%), where the percentages are of those energies' mean size.", "method": "Plane-wave PAW DFT in our DFT code. rev-vdW-DF2 made the structures and vibrations, from starts that learned potentials proposed, and r²SCAN+rVV10, optB88-vdW and RPBE are single points on those structures. optB88-vdW is close kin to rev-vdW-DF2, so their agreement shows little. RPBE has no dispersion, so it binds large fragments too weakly, to the slab and to each other. A star marks what is adsorbed. Energies are electronic, with no zero-point energy unless they say so. PET-MAD ran with D3 dispersion. The slab is Al66Ta18, with its lowest 48 atoms held, in a cell of 1.40 nm² by 25 Å, with a dipole correction. Its k-mesh is 2×2 shifted for structures and 3×3 for energies, which are extrapolated from a Gaussian smearing of 0.2 eV. Each energy had a search for lower electronic states. rev-vdW-DF2's also tested for a magnet, and the other methods have spin only where it found one. In a bond or a structure the slab's atoms are marked (s) and the layer's (l), and z is from the slab's highest atom under the layer alone. Atoms count as bonded within 1.22 times the sum of their covalent radii plus 0.1 Å, and hollows of different stacking aren't told apart. Wavenumbers are with the slab held still, so by the reduced mass the stretch of a bond to one of its atoms is too low, by up to about half where that atom is much the lighter. The layer is held still too, so the stretch of a heavy atom's bond to one of its light atoms can be several times too low. The layer serves as the surface. Its atoms stay near their places in the lowest arrangement found in which all touch the slab, and none of the slab's moves by over about 1.8 Å. Each energy is taken against that layer alone. Whatever the equation names is added to the whole layer. Whether such a layer would form, or last at a process's temperature, isn't tested here.", "the_layer_alone_in_rev-vdW-DF2": {"copies_by_their_bonds": {"Al to 1 Al": 12, "Al to 5 Al": 6, "Al to 4 Al and 1 Ta": 6}, "contacts_of_bonding_length_between_copies": {"Al–Al": 72}}, "known_errors": ["Against 9 binding energies of H, O and small molecules on Ru, Rh and Ir, derived from measurements, the mean absolute error was 0.33 eV (29% of the mean size) in rev-vdW-DF2, 0.49 (43%) in r²SCAN+rVV10, 0.33 (29%) in optB88-vdW and 0.29 (25%) in RPBE. In rev-vdW-DF2, all of them were too strong. RPBE's error is mostly that of NH₃ and two alkanes, which it binds too weakly or not at all. In rev-vdW-DF2, 7 differences between them of over 0.2 eV (0.61 on average) were 25% off, and 100% had the right sign. So rev-vdW-DF2 missed our pass mark (0.2 eV and 25%, with differences under 50% off and 85% right in sign). Trends between faces are barely tested. No measured case had a halogen, a precursor or a large ligand, or was on Mo or a compound.", "That check is of clean faces. Among spectators only two values were checked, water's binding among O on Ru and CO's barrier to burning among O on Rh (with 0.44 of a layer, against the measured 0.5), and the mean absolute error was 0.18 eV (20% of the mean size) in rev-vdW-DF2, 0.33 (37%) in r²SCAN+rVV10, 0.18 (21%) in optB88-vdW and 0.27 (30%) in RPBE. These are too few for a pass.", "A lower arrangement may exist. A fragment that is no step's reactant has seldom had such a start.", "Of 161 random states and tops on covered faces, a search twice as long from another seed found one lower by over 0.1 eV for 29 (18%), by 1.12 eV at most, and only a higher one for 25. It found one for 1 of the 2 that had none.", "In 14 random cases with no spin in the narrower cells, VASP's r²SCAN+rVV10 gave the saddles' heights over their two ends within 0.008 eV of this program's on average (1.0% of their mean size), and 0.04 eV at worst."], "search": "The learned potential PET-MAD relaxed 32 starts. Another learned potential relaxed the lowest again, with more starts. DFT relaxed 2 of the proposed structures.", "reaction": "0.5 H2(g) → H*", "its_energy_eV": {"covered": {"rev-vdW-DF2": 0.01, "r²SCAN+rVV10": -0.08, "optB88-vdW": 0.01, "RPBE": 0.14, "range": "0.22 eV, of values near zero (0.09 eV without RPBE)", "signs": "differ, but only by RPBE's"}, "clean": {"rev-vdW-DF2": 0.06, "r²SCAN+rVV10": 0.05, "optB88-vdW": 0.05, "RPBE": 0.14}}, "rise_from_the_clean_face_eV": {"rev-vdW-DF2": -0.05, "r²SCAN+rVV10": -0.13, "optB88-vdW": -0.04, "RPBE": -0.01, "range": "0.12 eV, of values near zero (0.09 eV without RPBE)", "signs": "too near zero to tell"}, "in_rev-vdW-DF2": {"bonded": "H to 2 Al", "bonded_on_the_clean_face": "H to 2 Al", "bonds_to_the_slab_Å": {"H1–Al(l)": [1.79, 1.8]}, "bader_charge_e": -0.83, "work_function_eV": {"the_layer_alone": 4.35, "with_it": 4.29}, "wavenumbers_cm-1": "422 983 1045", "structure_Å": "H1 0.00 0.00 3.70; Al(l) 1.45 -0.30 2.69; Al(l) -1.46 -0.31 2.69"}, "run_times": ["a search for a fragment's layers with the learned potential PET-MAD (114 atoms): 2,377 s on 16 vCPUs (AMD EPYC).", "anneals by molecular dynamics, and relaxations with a learned potential, and not DFT (108 atoms): 143 s on one shared H100.", "relaxations with a learned potential, and not DFT, 2 runs (108 to 109 atoms): 1 to 2 s each on one shared H100.", "rev-vdW-DF2 relaxation of a slab in our DFT code, 4 runs (108 to 109 atoms): 53 to 69 s each on 16 vCPUs (AMD EPYC).", "rev-vdW-DF2 single point on a slab in our DFT code, with a search for lower electronic states, 3 runs (108 to 109 atoms): 25 to 519 s each on 16 vCPUs (AMD EPYC, Intel Xeon).", "a search for a fragment's poses with the learned potential PET-MAD (109 atoms): 62 s on 16 vCPUs (Intel Xeon).", "r²SCAN+rVV10 single point on a slab in our DFT code, with a search for lower electronic states, 2 runs (108 to 109 atoms): 175 to 296 s each on 16 vCPUs (AMD EPYC, Intel Xeon).", "optB88-vdW single point on a slab in our DFT code, with a search for lower electronic states, 2 runs (108 to 109 atoms): 40 to 69 s each on 16 vCPUs (AMD EPYC).", "RPBE single point on a slab in our DFT code, with a search for lower electronic states, 2 runs (108 to 109 atoms): 48 to 124 s each on 16 vCPUs (AMD EPYC, Intel Xeon).", "rev-vdW-DF2 force constants of an adsorbate by finite differences in our DFT code (109 atoms): 178 s on 16 vCPUs (Intel Xeon)."]}